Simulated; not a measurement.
{"formula": "Pd2RhS2", "space_group": "Ibam", "property": "band gap", "method": {"name": "HSE06, without phonons or spin–orbit coupling", "program": "dft", "known_error": "In our tests HSE06 closed several narrow gaps, of up to 0.3 eV, and an optical one of 0.75 eV. A zero can also be false where the real crystal has a lower symmetry."}, "notes": ["The calculation keeps the crystal's symmetry, so it could miss a gap that needs orbitals or charges to order, or atoms to pair."], "values": {"band_gap_eV": 0.0}, "structure": {"cell": {"a": 5.904, "b": 10.013, "c": 5.241}, "sites": [["Pd", "8j", 0.1116, 0.3792, 0], ["Rh", "4a", 0, 0, 0.25], ["S", "8j", 0.22, 0.1431, 0]], "relaxed_in": "r²SCAN", "starting_structure": "a calculated one from the Alexandria database"}, "ground_state": {"method": "r²SCAN", "program": "dft", "energy_above_hull_meV_per_atom": 120, "band_gap_eV": 0.0, "magnetic_order": "none"}, "run_times": {"this_property": ["HSE06 single point with band energies (10 atoms, 5×5×5 k-mesh, bands at 13 k-points): 47 s on 16 vCPUs (Intel Xeon).", "HSE06 single point (10 atoms, 5×5×5 k-mesh): 23 s on 16 vCPUs (AMD EPYC).", "Together these used 19 vCPU-minutes."]}}